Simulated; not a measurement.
{"formula": "In4Sn3O12", "space_group": "P-1", "property": "refractive index and optical absorption", "method": {"name": "r²SCAN by independent particles, moved to HSE06's gap, without excitons, local fields, phonons or spin–orbit coupling", "program": "dft", "known_error": "In our tests on 54 crystals with direct gaps over 1.2 eV, it missed the refractive index measured below the gap by 3% on average, while Abbe numbers were about a quarter too high, and absorption near the edge was often only half the measured."}, "notes": ["The onsets share the error of HSE06's gap. In our tests on 31 oxides and halides of Zn, Cd, Ga, In, Ge, Sn or Sb, HSE06's gap was nearly always narrower than the measured one, by 0.55 eV on average.", "The remaining notes are on the crystal's structure and ground state.", "The gap of an oxide of Zn, Cd, In or tetravalent Sn in r²SCAN is often half the real one."], "values": {"refractive_index_at_long_wavelengths": 2.01, "electronic_permittivity": 4.02, "refractive_index_at_589_nm": 2.06, "birefringence_at_long_wavelengths": 0.007, "birefringence_at_589_nm": 0.006, "abbe_number": 21, "onset_of_direct_absorption_at_1_per_μm_eV": 3.1, "onset_above_band_gap_eV": 0.34, "onset_of_direct_absorption_at_10_per_μm_eV": 4.12, "direct_absorption_at_589_nm_per_μm": 0, "efficiency_of_an_ideal_solar_cell_0.5_μm_thick_by_direct_absorption_percent": 4.0}, "structure": {"cell": {"a": 6.175, "b": 6.278, "c": 12.513, "alpha": 99.46, "beta": 99.6, "gamma": 99.27}, "sites": [["In", "2i", 0.105, 0.1345, 0.4068], ["In", "2i", 0.185, 0.3931, 0.6838], ["In", "2i", 0.2025, 0.396, 0.1857], ["In", "2i", 0.3623, 0.6845, 0.9484], ["Sn", "2i", 0.1017, 0.1415, 0.9087], ["Sn", "2i", 0.3588, 0.6758, 0.4486], ["Sn", "2i", 0.4942, 0.9945, 0.7473], ["O", "2i", 0.0745, 0.4132, 0.8415], ["O", "2i", 0.0869, 0.8368, 0.9626], ["O", "2i", 0.0904, 0.8188, 0.4601], ["O", "2i", 0.0952, 0.4228, 0.3424], ["O", "2i", 0.1818, 0.0452, 0.1999], ["O", "2i", 0.1816, 0.0555, 0.7039], ["O", "2i", 0.311, 0.4089, 0.0374], ["O", "2i", 0.3298, 0.4268, 0.5434], ["O", "2i", 0.4075, 0.7004, 0.2895], ["O", "2i", 0.4161, 0.6826, 0.7795], ["O", "2i", 0.4309, 0.1012, 0.9031], ["O", "2i", 0.4545, 0.1117, 0.4111]], "relaxed_in": "r²SCAN", "starting_structure": "a calculated one from the Materials Project"}, "ground_state": {"method": "r²SCAN", "program": "dft", "energy_above_hull_meV_per_atom": 39, "magnetic_order": "none"}, "notes_on_the_results": {"notes": ["Every transition is moved up by 0.97 eV, which makes the least direct gap 2.80 eV, as in HSE06. The band gap in HSE06 is 2.76 eV, and without phonons nothing is absorbed between the two.", "The transition across r²SCAN's least direct gap, at Γ, is weak: its Kane energy 2|p|²/m is 0.51 eV, as a mean over polarisations. The first transition at that point whose mean Kane energy is 1 eV or more lies 0.61 eV higher.", "Direct absorption that is under 1 per μm, but can still matter in a thick piece, begins at the least direct gap of 2.80 eV.", "Some polarisation reaches 1 per μm at 2.94 eV, and at 3.24 eV all of them do, a spread of 0.30 eV. The first polarisation lies at 27° from c and the last nearly perpendicular to the bc plane, 72° apart.", "Sunlight (AM1.5G) offers 3.4 mA/cm² above the band gap of 2.76 eV, of which a film 500 nm thick on a mirror, with no reflection at its front, absorbs 1.8. With only the radiative loss of a perfect absorber with that gap, a film's efficiency would be 4.0%."]}, "run_times": {"this_property": ["HSE06 single point with band energies (38 atoms, 24 k-points, bands at 5 k-points): 64 s on 32 vCPUs (AMD EPYC).", "r²SCAN single point with independent-particle optics, 2 runs (38 atoms, 40 k-points): 22 s (1 k-point for the optics, 52 empty bands) and 12 min (104 empty bands) on 16 vCPUs (AMD EPYC).", "Together these used 3.9 vCPU-hours."]}}